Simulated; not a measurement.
{"step": "MoO2(NH)Cl2* + H* → MoO2(NH)Cl* + HCl*", "face": "β-Mo₂N(001)", "about": "Part of a network of reactions for the thermal atomic layer deposition of Mo2N on itself. The slab was cut from the crystal at rev-vdW-DF2's lattice (a = 4.244, c = 7.987 Å), and is 10.3 Å thick, with its lowest 67% of atoms held and Mo and N outermost. In rev-vdW-DF2 it had the lowest surface energy of 12 endings with the film's own formula, of 8 low-index faces that aren't polar, each in its smallest cell. In rev-vdW-DF2's tests of this slab with Cl, CO and an adatom, a finer k-mesh than the energies' moved an energy of adsorption by up to 0.03 eV (1.3%), a wider cell (where the site was the same) by 0.01 eV (0.4%), and more held layers by 0.01 eV (0.6%), where the percentages are of those energies' mean size. In rev-vdW-DF2 3.5% of the bulk crystal's phonon modes are imaginary, down to 125i cm⁻¹, so it may distort, though this slab didn't. By that functional's static energies this ending would take up more N wherever the film is stable, so a lone fragment here binds to a face that would probably be partly covered. Vibrations are taken on a rigid slab, so by the reduced mass the stretch of a bond to one of its N, other than H's, can be a quarter or more too low. The film is taken to be this form of the crystal, though it may grow in another, or be amorphous.", "method": "Plane-wave PAW DFT in our DFT code. rev-vdW-DF2 made the structures and vibrations, from starts that learned potentials proposed, and r²SCAN+rVV10, optB88-vdW and RPBE are single points on those structures. optB88-vdW is close kin to rev-vdW-DF2, so their agreement shows little, and RPBE has no dispersion, so it binds large fragments too weakly. A star marks what is adsorbed. Each fragment is alone in its cell on a clean face, where a film that grows is crowded and rough. Energies are electronic, with no zero-point energy unless they say so. The slab is Mo72N36, with its lowest 72 atoms held, in a cell of 1.08 nm² by 27.5 Å, with a dipole correction. Its k-mesh is 2×2 shifted for structures and 3×3 shifted for energies, which are extrapolated from a Gaussian smearing of 0.2 eV. Each energy had a search for lower electronic states. rev-vdW-DF2's also tested for a magnet, and the other methods have spin only where it found one. Wavenumbers are with the slab held still, so by the reduced mass the stretch of a bond to one of its atoms is too low, by up to about half where that atom is much the lighter. Reactants and products are each at their lowest found, and apart, from runs that aren't among those timed here. Atoms count as bonded within 1.22 times the sum of their covalent radii plus 0.1 Å, and hollows of different stacking aren't told apart.", "search": "The learned potential PET-MAD began 36 scans and 80 guesses with the bonds half made, and refined the lowest. Another learned potential climbed from 32 copies of the lowest tops. DFT tried 2 of the lowest paths, and a lower one may exist. Moves between sites and conformers are taken to be faster than the step. One calculator jumped between all these structures, which is the likely cause of any warning on its trajectory's energy.", "known_errors": ["Against 15 barriers of small molecules on Ru, Rh, Ir and NiAl, derived from measurements (three are those of functionals that match molecular beams, one of them RPBE), the mean absolute error was 0.41 eV (46% of the mean size) in rev-vdW-DF2, 0.50 (55%) in r²SCAN+rVV10, 0.35 (39%) in optB88-vdW and 0.16 (18%) in RPBE. On average rev-vdW-DF2 put the 7 from the gas 0.56 eV (77%) too low, the 5 splittings on the surface 0.29 eV (31%) too low and the 3 recombinations 0.28 eV (22%) too high. In rev-vdW-DF2, 29 differences between them of over 0.2 eV (0.87 on average) were 58% off, and 86% had the right sign. So rev-vdW-DF2 missed our pass mark (0.2 eV and 25%, with differences under 50% off and 85% right in sign). RPBE met it. Trends between faces are barely tested. No measured case had a halogen, a precursor or a large ligand, or was on Mo or a silicide.", "In all 26 whole reactions that were checked against tabulated enthalpies (of metal halides, carbonyls and RuO₄), all four methods put the way from the gaseous precursor to the film too far uphill, by a mean 1.6 to 1.9 eV a molecule (47% to 57% of the mean size). Their spread doesn't show this error, and how it's shared among the steps is unknown.", "A random 162 steps were searched again on PET-MAD alone, about three times as hard and from another seed. In rev-vdW-DF2 its top was over 0.1 eV lower (about 14% of a typical barrier) in 24, and that much higher in 11. Only 10 of the lower ones were converged saddles that lead to the products, and those were at most 0.5 eV lower.", "As a test of the program alone, VASP made r²SCAN+rVV10 single points on the same structures for 1099 steps of smaller fragments without spin. Its barriers differed from our DFT code's by a mean 0.004 eV (0.6% of their mean size), and by at most 0.03."], "outcome": "On the lowest proposed path DFT couldn't converge this step's saddle, so the barrier is only an estimate, which may be too high or too low. The top is no stationary point: DFT relaxed it with its reacting coordinates held where PET-MAD's path was highest, and with springs on any other bond within the adsorbate that was about to part. ", "reaction_energy_eV": {"rev-vdW-DF2": 0.79, "r²SCAN+rVV10": 0.78, "optB88-vdW": 0.79, "RPBE": 0.88, "range": "0.10 eV, 12% of their mean size (0.01 eV without RPBE)", "signs": "agree"}, "in_rev-vdW-DF2": {"apart": {"MoO2(NH)Cl2*": "Mo to 4 Mo; Cl to 1 Mo; N to 1 Mo; O to 1 Mo (×2)", "H*": "H to 4 Mo", "MoO2(NH)Cl*": "Mo to 4 Mo; Cl to 1 Mo; N to 1 Mo; O to 1 Mo (×2)", "HCl*": "Cl to 1 Mo"}, "at_the_top": {"bonds_to_the_slab_Å": {"Mo1–Mo(s)": [2.87, 3.28, 3.29], "Cl3–Mo(s)": [2.7, 2.88], "N4–Mo(s)": [2.02], "O6–Mo(s)": [2.05], "O7–Mo(s)": [2.05]}, "own_bonds_Å": {"Mo1–Cl2": 2.29, "Mo1–N4": 1.88, "N4–H5": 1.03, "Mo1–O6": 1.81, "Mo1–O7": 1.81, "Cl3–H8": 1.44}, "bader_charge_e": -1.33, "bader_charges_e": {"Mo1": 2.07, "Cl2": -0.51, "Cl3": -0.51, "N4": -1.16, "H5": 0.37, "O6": -1.0, "O7": -1.01, "H8": 0.42}, "work_function_eV": {"clean": 4.15, "with_it": 4.7}, "d_band_centre_of_the_bonded_atoms_when_clean_eV": -0.31, "largest_move_of_a_slab_atom_Å": 0.17, "wavenumbers_cm-1": "395i 68i 58 63 86 99 111 137 191 235 268 335 379 387 401 457 537 666 698 699 714 858 1194 3348", "structure_Å": "Mo1 0.00 0.00 2.26; Cl2 0.46 0.50 4.45; Cl3 -2.22 -3.69 2.02; N4 1.27 1.29 1.74; H5 1.86 1.89 2.32; O6 -1.69 0.45 1.79; O7 0.50 -1.68 1.79; H8 -1.11 -3.57 1.11; Mo(s) 0.99 0.99 -0.24; Mo(s) -2.02 0.87 -0.19; Mo(s) 0.97 -1.95 -0.19; Mo(s) -2.16 -2.14 -0.40; Mo(s) -2.15 -5.13 -0.26"}}, "doubts": ["Some of these results are doubtful; see the notes after them."], "notes_on_the_results": {"doubts": ["MoO2(NH)Cl* had the program's warning on its electronic state: density in vacuum."]}, "run_times": ["a search for a fragment's poses with the learned potential PET-MAD (115 atoms): 1,411 s on 16 vCPUs (AMD EPYC).", "a search for a step's saddles with the learned potential PET-MAD (116 atoms): 2,232 s on 16 vCPUs (AMD EPYC).", "rev-vdW-DF2 search for a saddle and its ends in our DFT code, with the learned potential PET-MAD choosing the steps (116 atoms): 2,210 s on 16 vCPUs (AMD EPYC).", "rev-vdW-DF2 relaxation of a slab in our DFT code (108 atoms): 56 s on 16 vCPUs (AMD EPYC).", "rev-vdW-DF2 single point on a slab in our DFT code, with a search for lower electronic states, 3 runs (108 to 116 atoms): 31 to 1,487 s each on 16 vCPUs (AMD EPYC, Intel Xeon).", "r²SCAN+rVV10 single point on a slab in our DFT code, with a search for lower electronic states, 2 runs (108 to 116 atoms): 227 to 470 s each on 16 vCPUs (AMD EPYC).", "optB88-vdW single point on a slab in our DFT code, with a search for lower electronic states, 2 runs (108 to 116 atoms): 95 to 129 s each on 16 vCPUs (AMD EPYC, Intel Xeon).", "RPBE single point on a slab in our DFT code, with a search for lower electronic states, 2 runs (108 to 116 atoms): 82 to 122 s each on 16 vCPUs (Intel Xeon).", "searches for saddles and their ends with a learned potential, and not DFT (116 atoms): 38 s on one shared H100.", "rev-vdW-DF2 force constants of an adsorbate by finite differences in our DFT code, 2 runs (116 atoms): 510 to 656 s each on 16 vCPUs (AMD EPYC, Intel Xeon)."]}